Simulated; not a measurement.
{"formula": "IrAl6Ge2", "space_group": "P-62m", "property": "Mössbauer parameters", "of": {"nucleus": "193Ir"}, "method": {"name": "r²SCAN", "program": "dft", "known_error": "These runs use's own PAW data, which differ from the ground state's."}, "notes": ["Spin–orbit coupling is left out, which can move the gradients at and beside Ir. In our tests it moved some heavy elements' by next to nothing, and Bi's in Bi₂Se₃ by over half."], "values": {"sites": {"Ir": {"isomer_shift_mm_per_s": 1.07, "quadrupole_splitting_mm_per_s": 2.32, "Vzz_1e21_V_per_m2": 15.0, "asymmetry": 0, "Vzz_axis": "along c"}}}, "structure": {"cell": {"a": 6.721, "c": 3.801}, "sites": [["Ir", "1a", 0, 0, 0], ["Al", "3f", 0.3784, 0, 0], ["Al", "3g", 0.7482, 0, 0.5], ["Ge", "2d", "1/3", "2/3", 0.5]], "relaxed_in": "r²SCAN", "starting_structure": "a calculated one from the Alexandria database"}, "ground_state": {"method": "r²SCAN", "program": "dft", "energy_above_hull_meV_per_atom": 72, "magnetic_order": "none"}, "notes_on_the_results": {"notes": ["The parameters are for atoms at rest. Velocities are for the γ ray of 73 keV. The splitting has the sign of eQVzz, for the ground level's tabulated quadrupole moment Q of +751 mb (Stone, IAEA, INDC(NDS)-0833, 2021).", "By Löwdin's projections in the DFT code, Ir's d orbitals hold 8.22 electrons, and dxy + dx²−y² − (dxz + dyz)/2 − dz² is −0.03, with z along the axis of Vzz. These counts move charge from anions to cations, so they compare only between sites with like neighbours, and to about 0.03 electron. A positive imbalance makes Vzz more positive, but uneven p orbitals, which aren't counted, often outweigh it.", "The isomer shift is against Ir metal, from the density at the nucleus by a straight line that is fitted to the measured shifts of 7 sites. So few sites make the known error itself unsure, and five of them are complex ions, which we calculated in salts of our own choice."]}, "run_times": {"this_property": ["r²SCAN single point with electric field gradients (9 atoms, 3,168 k-points): 2.3 min on 4 vCPUs (Intel Xeon).", "r²SCAN single point with electric field gradients on a coarser k-mesh as a check (9 atoms, 1,700 k-points): 43 s on 4 vCPUs (Intel Xeon).", "r²SCAN single point (9 atoms, 832 k-points): 18 s on 4 vCPUs (AMD EPYC).", "Together these used 13 vCPU-minutes."]}}